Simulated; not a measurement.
{"material": "Y3WB7", "space_group": "Cmcm (63)", "method": "Plane-wave PAW DFT in our DFT code, on a perfect, fully ordered crystal, which may really be disordered, or stable only at another pressure or temperature. The main method, r²SCAN, relaxed it at 0 K within its space group, and searched its primitive cell for a lower electronic or magnetic state. Its Fermi surface is in r²SCAN, PBEsol, LAK (the meta-GGA of Lebeda, Aschebrock and Kümmel), HSE06 and r²SCAN with spin–orbit coupling, all from that structure and any moments, with no further search. Spin–orbit coupling is left out unless it's named. The interpolated bands were cut into sheets at a row of energies, for a thermal mean at 295 K, and Chambers's formula was summed over the electrons' semiclassical orbits on them, without magnetic breakdown. Except in any section on phonons, the scattering isn't calculated. Every state is assumed to have either the same mean free path λ or the same relaxation time, whose size then cancels from the weak-field Hall coefficient. In PBEsol and r²SCAN with spin–orbit coupling the sheets are the program's coarser ones, since the run with the usual ones failed. The Hall tensors for assumed scattering in PBEsol and r²SCAN with spin–orbit coupling, at 295 K, and any bands' parts of them, come instead from further runs, in which our own code summed the weak-field limit of Chambers's formula over the sheets' triangles, with no orbits. Those sheets were cut at the usual accuracy.", "definitions": "The Hall tensor R is that of E = (R B) × J, and is negative for electrons. Its mean is a third of its trace. The Hall density is 1/|eR|, from that mean, and counts the carriers only for a single round pocket. ρλ is the resistivity times an equal path, and its mean is that of the mean conductivity. The Hall mobility is the size of the mean R over the mean resistivity, so in an anisotropic metal it mixes directions. It's left out where the anisotropy is extreme, or puts it above the mobility for every choice of axes. The ballistic conductance is per area of the named plane. x lies along a, y in the plane of a and b, and z at right angles to both.", "tests": "Our tests, as shares of a Hall tensor's largest component (or of 0.5e-10 m³/C, if that is more), for assumed scattering: in the main method, finer meshes and sheets moved about 4,000 metals' tensors at 0 K by a median 0.3%, about one in 100 by over 10%, and the worst by 56%. Our own sum over the triangles stands in for the orbits where the usual sheets failed, where ρλ differs over tenfold between directions, or where the tensors at 0 and 295 K lie very far apart. In PBEsol, VASP with BoltzTraP2 repeated 131 cells of up to 8 atoms within a median 2.5% for equal paths and 5% for equal times, though a tenth were over about 20% off, and the worst 73%. The finer settings moved the mean transverse magnetoresistance at 100 T nm by a median 0.3% of itself and up to 20%, where it's over 0.001%. HSE06's k-mesh is twice as coarse as the others', and neither it nor the phonons' meshes were tested.", "lab_check": "Our Hall coefficients missed their lab check, which was fixed beforehand for equal paths. In 15 nonmagnetic compounds at room temperature, two of them silicides and none an aluminide, the main method's differed from the measured ones by a median 59%, with one sign wrong, and 5 of 14 elements' signs were wrong too. For equal times the compounds' differed by 57%, with no sign wrong. With the phonons' own scattering they differed by 39%, with no sign wrong, in the 14 that gave a value. Most of the measurements are of films or were read off figures, and three doubtful ones were left out. Other studies of three of our worst misses, which we looked for only afterwards, differ from those used by up to tenfold and lie nearer to ours, so these figures may overstate our errors up to twofold.", "doubts": ["Some of these results are doubtful; see the notes after them."], "with_the_phonons'_scattering": "Its phonons weren't calculated, so its stability is unchecked too.", "Hall_coefficient_at_295_K_for_assumed_scattering_1e-10_m3_C": {"r²SCAN": {"equal_mean_free_paths": {"field along a": -25.2, "field along b": -53.5, "field along c": -3.52, "mean": -27.4}, "equal_relaxation_times": {"field along a": -35.3, "field along b": -67.7, "field along c": -1.67, "mean": -34.9}}, "PBEsol": {"equal_mean_free_paths": {"field along a": -18.5, "field along b": -36.2, "field along c": 0.453, "mean": -18.1}, "equal_relaxation_times": {"field along a": -42.8, "field along b": -61.7, "field along c": -0.63, "mean": -35.0}}, "LAK": {"equal_mean_free_paths": {"field along a": -33.0, "field along b": -68.3, "field along c": -5.74, "mean": -35.7}, "equal_relaxation_times": {"field along a": -44.9, "field along b": -79.7, "field along c": -5.35, "mean": -43.3}}, "HSE06": {"equal_mean_free_paths": {"field along a": -34.4, "field along b": -71.3, "field along c": -8.92, "mean": -38.2}, "equal_relaxation_times": {"field along a": -52.5, "field along b": -90.0, "field along c": -8.37, "mean": -50.3}}, "r²SCAN with spin–orbit coupling": {"equal_mean_free_paths": {"field along a": -24.2, "field along b": -58.4, "field along c": -5.72, "mean": -29.4}, "equal_relaxation_times": {"field along a": -27.2, "field along b": -73.6, "field along c": -3.62, "mean": -34.8}}}, "its_mean_for_equal_paths": {"sign": "All 5 methods with a value have it negative, though they share that assumption.", "range_across_methods_1e-10_m3_C": 20.1, "as_percent_of_their_mean_size": 68.0}, "from_that_mean": {"r²SCAN": {"sign": "as of electrons", "Hall_density_1e22_per_cm3": 0.228, "Hall_density_per_atom": 0.0272, "Hall_mobility_for_each_nm_of_path_cm2_V_s": 3.98}, "PBEsol": {"sign": "as of electrons", "Hall_density_1e22_per_cm3": 0.345, "Hall_density_per_atom": 0.0413, "Hall_mobility_for_each_nm_of_path_cm2_V_s": 2.68}, "LAK": {"sign": "as of electrons", "Hall_density_1e22_per_cm3": 0.175, "Hall_density_per_atom": 0.0209, "Hall_mobility_for_each_nm_of_path_cm2_V_s": 4.93}, "HSE06": {"sign": "as of electrons", "Hall_density_1e22_per_cm3": 0.163, "Hall_density_per_atom": 0.0195, "Hall_mobility_for_each_nm_of_path_cm2_V_s": 4.91}, "r²SCAN with spin–orbit coupling": {"sign": "as of electrons", "Hall_density_1e22_per_cm3": 0.212, "Hall_density_per_atom": 0.0254, "Hall_mobility_for_each_nm_of_path_cm2_V_s": 4.1}}, "by_band_in_r²SCAN_for_equal_paths": {"about": "The bands near the Fermi level, upwards in energy, but for those with next to no part. Two that a screw axis sticks together on a face of the zone count as one.", "bands": [{"percent_of_the_conductivity": 42.3, "part_of_the_mean_Hall_coefficient_1e-10_m3_C": 48.5}, {"percent_of_the_conductivity": 57.7, "part_of_the_mean_Hall_coefficient_1e-10_m3_C": -75.9}]}, "magnetoresistance": {"about": "The rise of the resistivity in a field, in % and to no finer than 0.001, for equal paths. It depends only on the field times the path. A mean is over fields and currents along x, y and z. These values have no lab check.", "transverse_mean": {"r²SCAN": {"100 T nm": 7.1, "1000 T nm": 190.0}, "PBEsol": {"100 T nm": 7.4, "1000 T nm": 210.0}, "LAK": {"100 T nm": 7.2, "1000 T nm": 190.0}, "HSE06": {"100 T nm": 8.0, "1000 T nm": 220.0}, "r²SCAN with spin–orbit coupling": {"100 T nm": 6.4, "1000 T nm": 180.0}}, "longitudinal_mean": {"r²SCAN": {"100 T nm": 3.5, "1000 T nm": 40.0}, "PBEsol": {"100 T nm": 3.7, "1000 T nm": 45.0}, "LAK": {"100 T nm": 3.5, "1000 T nm": 39.0}, "HSE06": {"100 T nm": 3.9, "1000 T nm": 43.0}, "r²SCAN with spin–orbit coupling": {"100 T nm": 3.0, "1000 T nm": 38.0}}, "in_r²SCAN_at_100_T_nm": {"field along x": {"current along x": 2.8, "current along y": 6.3, "current along z": 8.0}, "field along y": {"current along x": 7.7, "current along y": 4.6, "current along z": 9.4}, "field along z": {"current along x": 5.0, "current along y": 6.1, "current along z": 3.1}}}, "Fermi_surface": {"r²SCAN": {"rho_lambda_1e-16_ohm_m2": {"along a": 51.8, "along b": 82.7, "along c": 82.0, "mean": 68.8}, "mean_speed_1e5_m_s": 3.38, "ballistic_conductance_1e15_S_m2": {"(001)": 0.0945, "(100)": 0.128, "(010)": 0.0975, "(110)": 0.128, "(101)": 0.127, "(011)": 0.0977, "(111)": 0.126}}, "PBEsol": {"rho_lambda_1e-16_ohm_m2": {"along a": 54.1, "along b": 80.3, "along c": 74.1, "mean": 67.5}, "mean_speed_1e5_m_s": 3.05, "ballistic_conductance_1e15_S_m2": {"(001)": 0.102, "(100)": 0.125, "(010)": 0.1, "(110)": 0.125, "(101)": 0.125, "(011)": 0.103, "(111)": 0.124}}, "LAK": {"rho_lambda_1e-16_ohm_m2": {"along a": 54.3, "along b": 88.1, "along c": 85.5, "mean": 72.4}, "mean_speed_1e5_m_s": 3.52, "ballistic_conductance_1e15_S_m2": {"(001)": 0.09, "(100)": 0.122, "(010)": 0.0917, "(110)": 0.122, "(101)": 0.12, "(011)": 0.0929, "(111)": 0.12}}, "HSE06": {"rho_lambda_1e-16_ohm_m2": {"along a": 58.4, "along b": 96.2, "along c": 90.9, "mean": 77.9}, "mean_speed_1e5_m_s": 3.92, "ballistic_conductance_1e15_S_m2": {"(001)": 0.0845, "(100)": 0.113, "(010)": 0.0843, "(110)": 0.113, "(101)": 0.112, "(011)": 0.0865, "(111)": 0.112}}, "r²SCAN with spin–orbit coupling": {"rho_lambda_1e-16_ohm_m2": {"along a": 53.5, "along b": 86.6, "along c": 86.5, "mean": 71.8}, "mean_speed_1e5_m_s": 3.19, "ballistic_conductance_1e15_S_m2": {"(001)": 0.09, "(100)": 0.123, "(010)": 0.0933, "(110)": 0.123, "(101)": 0.122, "(011)": 0.093, "(111)": 0.121}}}, "at_0_K": {"Hall_coefficient_1e-10_m3_C": {"r²SCAN": {"equal_mean_free_paths": {"field along a": -54.6, "field along b": -103.0, "field along c": -16.8, "mean": -58.1}, "equal_relaxation_times": {"field along a": -64.0, "field along b": -117.0, "field along c": -16.9, "mean": -66.1}}, "PBEsol": {"equal_mean_free_paths": {"field along a": -38.2, "field along b": -65.6, "field along c": 3.52, "mean": -33.4}, "equal_relaxation_times": {"field along a": -78.3, "field along b": -120.0, "field along c": -12.2, "mean": -70.0}}, "LAK": {"equal_mean_free_paths": {"field along a": -63.2, "field along b": -123.0, "field along c": -18.4, "mean": -68.4}, "equal_relaxation_times": {"field along a": -76.8, "field along b": -132.0, "field along c": -21.8, "mean": -76.9}}, "HSE06": {"equal_mean_free_paths": {"field along a": -60.9, "field along b": -113.0, "field along c": -23.2, "mean": -65.8}, "equal_relaxation_times": {"field along a": -83.1, "field along b": -138.0, "field along c": -24.3, "mean": -81.7}}, "r²SCAN with spin–orbit coupling": {"equal_mean_free_paths": {"field along a": -58.1, "field along b": -107.0, "field along c": -23.7, "mean": -62.9}, "equal_relaxation_times": {"field along a": -67.9, "field along b": -141.0, "field along c": -28.9, "mean": -79.2}}}, "largest_change_of_a_component_with_finer_meshes_and_sheets_in_r²SCAN": {"equal_mean_free_paths": {"1e-10_m3_C": 0.13, "percent_of_the_largest_component": 0.1}, "equal_relaxation_times": {"1e-10_m3_C": 0.18, "percent_of_the_largest_component": 0.2}}}, "copper_calculated_likewise": {"Hall_coefficient_at_295_K_1e-10_m3_C": {"with_the_phonons'_scattering": {"r²SCAN": -0.399, "PBEsol": -0.389, "RPBE": -0.477}, "equal_mean_free_paths": {"r²SCAN": -0.357, "PBEsol": -0.358, "LAK": -0.35, "HSE06": -0.375}, "equal_relaxation_times": {"r²SCAN": -0.452, "PBEsol": -0.453, "LAK": -0.444, "HSE06": -0.472}}, "transverse_magnetoresistance_at_100_T_nm_percent": {"r²SCAN": 0.027, "PBEsol": 0.027, "LAK": 0.027, "HSE06": 0.028}}, "structure_in_r²SCAN": {"conventional_cell": {"lengths_A": [3.4682, 15.9977, 9.4838], "angles_deg": [90.0, 90.0, 90.0]}, "primitive_vectors_A": [[1.7341, -7.9989, 0.0], [1.7341, 7.9989, 0.0], [0.0, 0.0, 9.4838]], "fractional_sites": [["Y", 0.7564, 0.2436, 0.25], ["Y", 0.2436, 0.7564, 0.75], ["Y", 0.8934, 0.1066, 0.5603], ["Y", 0.1066, 0.8934, 0.0603], ["Y", 0.8934, 0.1066, 0.9397], ["Y", 0.1066, 0.8934, 0.4397], ["W", 0.9464, 0.0536, 0.25], ["W", 0.0536, 0.9464, 0.75], ["B", 0.5436, 0.4564, 0.25], ["B", 0.4564, 0.5436, 0.75], ["B", 0.7276, 0.2724, 0.5337], ["B", 0.2724, 0.7276, 0.0337], ["B", 0.7276, 0.2724, 0.9663], ["B", 0.2724, 0.7276, 0.4663], ["B", 0.6344, 0.3656, 0.6473], ["B", 0.3656, 0.6344, 0.1473], ["B", 0.6344, 0.3656, 0.8527], ["B", 0.3656, 0.6344, 0.3527], ["B", 0.5199, 0.4801, 0.5924], ["B", 0.4801, 0.5199, 0.0924], ["B", 0.5199, 0.4801, 0.9076], ["B", 0.4801, 0.5199, 0.4076]]}, "notes_on_the_results": {"doubts": ["In r²SCAN its bands' parts of the mean Hall coefficient for equal paths nearly cancel, so unequal scattering could change even its sign."]}, "run_times": ["r²SCAN relaxation of the crystal, with a search for lower electronic states, in our DFT code (22 atoms): 792 s on 32 vCPUs (Intel Xeon).", "r²SCAN Fermi sheets at 295 K, with their orbits in a magnetic field, in our DFT code (22 atoms): 395 s on 16 vCPUs (Intel Xeon).", "r²SCAN Fermi sheets at 0 K, with their orbits in a magnetic field, in our DFT code, 2 runs (22 atoms): 57 to 134 s each on 16 vCPUs (AMD EPYC, Intel Xeon).", "PBEsol Fermi sheets at 295 K, with their orbits in a magnetic field, in our DFT code, in which at least one calculation stopped for want of memory: 728 s on 16 vCPUs (Intel Xeon).", "PBEsol Fermi sheets at 295 K, with their orbits in a magnetic field, in our DFT code (22 atoms): 185 s on 16 vCPUs (Intel Xeon).", "PBEsol Fermi sheets at 0 K, with their orbits in a magnetic field, in our DFT code (22 atoms): 463 s on 16 vCPUs (Intel Xeon).", "LAK Fermi sheets at 295 K, with their orbits in a magnetic field, in our DFT code (22 atoms): 287 s on 16 vCPUs (AMD EPYC).", "LAK Fermi sheets at 0 K, with their orbits in a magnetic field, in our DFT code (22 atoms): 64 s on 16 vCPUs (AMD EPYC).", "HSE06 Fermi sheets at 295 K, with their orbits in a magnetic field, in our DFT code (22 atoms): 1,357 s on 16 vCPUs (Intel Xeon).", "HSE06 Fermi sheets at 0 K, with their orbits in a magnetic field, in our DFT code (22 atoms): 381 s on 16 vCPUs (Intel Xeon).", "r²SCAN with spin–orbit coupling Fermi sheets at 295 K, with their orbits in a magnetic field, in our DFT code, in which at least one calculation stopped for want of memory: 355 s on 16 vCPUs (AMD EPYC).", "r²SCAN with spin–orbit coupling Fermi sheets at 295 K, with their orbits in a magnetic field, in our DFT code (22 atoms): 126 s on 16 vCPUs (AMD EPYC).", "r²SCAN with spin–orbit coupling Fermi sheets at 0 K, with their orbits in a magnetic field, in our DFT code (22 atoms): 174 s on 16 vCPUs (AMD EPYC).", "PBEsol Fermi sheets at 295 K, for the sum over their triangles, in our DFT code (22 atoms): 246 s on 16 vCPUs (AMD EPYC).", "r²SCAN with spin–orbit coupling Fermi sheets at 295 K, for the sum over their triangles, in our DFT code, in which at least one calculation stopped for want of memory (22 atoms): 323 s on 16 vCPUs (AMD EPYC).", "r²SCAN with spin–orbit coupling Fermi sheets at 295 K, for the sum over their triangles, in our DFT code (22 atoms): 1,406 s on 32 vCPUs (Intel Xeon)."]}